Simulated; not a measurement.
{"formula": "C24H26O6S2", "space_group": "P-1", "property": "spin–orbit splittings at the band edges", "method": {"name": "r²SCAN with spin–orbit coupling", "program": "dft", "known_error": "In our tests on 11 semiconductors with no atom heavier than tellurium, r²SCAN's split-off energies were typically 5% under the measured ones (in Carrier and Wei, arXiv:cond-mat/0403409), while its gaps are usually too narrow, and its spin splittings have had only one test against measurement (Sakano et al., arXiv:1205.3005)."}, "notes": ["The bands, and so the gap, were made self-consistent with spin–orbit coupling, with no atom moved.", "The crystal has an inversion, which with time reversal keeps every level twofold, so no band's spins are split.", "Coordinates of k are in the reciprocal axes of the conventional cell.", "The remaining notes are on the crystal's structure and ground state.", "In a crystal of molecules, the gap in r²SCAN+rVV10 was typically 35 to 45% narrower than by G₀W₀ in our tests."], "structure": {"cell": {"a": 6.479, "b": 8.462, "c": 10.301, "alpha": 97.56, "beta": 97.71, "gamma": 95.52}, "sites": [["C", "2i", 0.0233, 0.2506, 0.044], ["C", "2i", 0.1389, 0.528, 0.6873], ["C", "2i", 0.1845, 0.0407, 0.6701], ["C", "2i", 0.1836, 0.6646, 0.63], ["C", "2i", 0.3009, 0.4543, 0.7484], ["C", "2i", 0.3413, 0.0102, 0.5791], ["C", "2i", 0.397, 0.134, 0.5094], ["C", "2i", 0.3915, 0.7294, 0.6329], ["C", "2i", 0.3986, 0.7964, 0.0092], ["C", "2i", 0.4474, 0.349, 0.309], ["C", "2i", 0.4449, 0.8716, 0.5698], ["C", "2i", 0.4917, 0.4854, 0.2515], ["H", "2i", -0.0093, 0.798, 0.8644], ["H", "2i", -0.002, 0.6223, 0.9454], ["H", "2i", -0.0225, 0.4773, 0.6837], ["H", "2i", 0.0534, 0.845, 0.3067], ["H", "2i", 0.0577, 0.7203, 0.58], ["H", "2i", 0.1731, 0.2297, 0.012], ["H", "2i", 0.2646, 0.3487, 0.7941], ["H", "2i", 0.2858, 0.3007, 0.3079], ["H", "2i", 0.3207, 0.2421, 0.5226], ["H", "2i", 0.3651, 0.5463, 0.2086], ["H", "2i", 0.3907, 0.6659, -0.0017], ["H", "2i", 0.3925, 0.8376, 0.9128], ["H", "2i", 0.4624, 0.146, 0.9235], ["O", "2i", 0.0354, 0.121, 0.6218], ["O", "2i", 0.1731, 0.7697, 0.2004], ["O", "2i", 0.1989, 1.0026, 0.7817], ["S", "2i", 0.1776, 0.8577, 0.0809]], "relaxed_in": "r²SCAN+rVV10", "starting_structure": "a measured one, of the deuterated compound, from the Crystallography Open Database"}, "values": {"r²SCAN_gap_without_the_coupling_eV": 3.03, "r²SCAN_gap_with_the_coupling_eV": 3.03, "valence_top_at": "near k = (−0.44, 0.48, 0.02)", "conduction_bottom_at": "Γ", "valence_spin_splitting_meV": 0, "valence_spin_splitting_coefficient_α_eV_Å": 0, "conduction_spin_splitting_meV": 0, "conduction_spin_splitting_coefficient_α_eV_Å": 0}, "ground_state": {"method": "r²SCAN+rVV10", "program": "dft", "energy_above_hull_meV_per_atom": 170, "magnetic_order": "none"}, "notes_on_the_results": {"notes": ["Without the coupling, neither edge is a threefold level that lies clear of the other bands, so no split-off energy is given.", "The remaining notes are on the crystal's structure and ground state.", "Its volume ends 8% smaller than in the measured structure from which it began. The calculation leaves out thermal and zero-point expansion."]}, "run_times": {"this_property": ["r²SCAN single point, 2 runs (58 atoms): 7 s (20 k-points) and 12 s (72 k-points) on 16 vCPUs (AMD EPYC).", "r²SCAN single point with band energies, 2 runs (58 atoms, 20 k-points, bands at 53 k-points): 13 to 50 s each on 16 vCPUs.", "r²SCAN+SOC single point with band energies (58 atoms, 20 k-points, with a search for the band edges over many further k-points): 43 s on 16 vCPUs (Intel Xeon).", "Together these used 33 vCPU-minutes."]}}